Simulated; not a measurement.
{"formula": "Rb2Ce2TiS6", "space_group": "C2/m", "property": "band gap", "method": {"name": "HSE06, without phonons or spin–orbit coupling", "program": "dft", "known_error": "We have no test on such magnets, and in our tests on 44 magnetic insulators of 3d metals HSE06 missed the measured gap by 0.7 eV on average."}, "notes": ["The least direct gap is taken within one spin.", "Coordinates of k are in the reciprocal axes of the conventional cell.", "The remaining notes are on the crystal's structure and ground state.", "r²SCAN leaves the 4f electron of trivalent Ce at the Fermi level, which can make an insulator a metal. A partly filled 4f shell has several states in r²SCAN, and a calculation can end in one that is up to 0.1 eV per atom above the lowest.", "r²SCAN+rVV10 can give a metal moments that are too large, or that the real one lacks, and can choose the wrong order."], "caution": "The crystal's structure or ground state is in some doubt; see the notes after the results.", "structure": {"cell": {"a": 6.96, "b": 11.836, "c": 8.059, "beta": 107.26}, "sites": [["Rb", "4g", 0, 0.1735, 0], ["Ce", "4h", 0, 0.3337, 0.5], ["Ti", "2c", 0, 0, 0.5], ["S", "4i", 0.2283, 0, 0.3149], ["S", "8j", 0.2146, 0.1494, 0.687]], "relaxed_in": "r²SCAN+rVV10", "starting_structure": "a calculated one from the Alexandria database"}, "values": {"band_gap_eV": 2.06, "gap_type": "indirect", "valence_top_at": "Γ", "conduction_bottom_at": "zone-boundary point k = (0, 1, 0)", "least_direct_gap_eV": 2.1, "least_direct_gap_at": "zone-boundary point k = (0, 1, 0)"}, "ground_state": {"method": "r²SCAN+rVV10", "program": "dft", "energy_above_hull_meV_per_atom": 85, "band_gap_eV": 0.0, "magnetic_order": "ferromagnetic", "kind_of_order_is_decided_in_this_method": false}, "notes_on_the_results": {"notes": ["Both edges belong to the majority spin.", "The structure was relaxed as a metal's, since r²SCAN+rVV10 leaves it no gap.", "The remaining notes are on the crystal's structure and ground state.", "The magnetic order is undecided, since the lowest states are too close to rank with confidence."]}, "run_times": {"this_property": ["HSE06 single point with band energies (11 atoms, 48 k-points, bands at 4 k-points, spin-polarised): 14 min on 16 vCPUs (Intel Xeon)."]}}